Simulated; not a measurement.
{"formula": "Mg3GaAs3", "space_group": "Pnma", "property": "refractive index and optical absorption", "method": {"name": "r²SCAN by independent particles, moved to HSE06's gap, without excitons, local fields, phonons or spin–orbit coupling", "program": "dft", "known_error": "In our tests on 54 crystals with direct gaps over 1.2 eV, it missed the refractive index measured below the gap by 3% on average, while Abbe numbers were about a quarter too high, and absorption near the edge was often only half the measured."}, "caution": "Some of these results are doubtful; see the notes after them.", "structure": {"cell": {"a": 11.072, "b": 3.917, "c": 12.992}, "sites": [["Mg", "4c", 0.0564, 0.25, 0.0982], ["Mg", "4c", 0.258, 0.25, 0.2869], ["Mg", "4c", 0.3344, 0.25, 0.0054], ["Ga", "4c", 0.0592, 0.25, 0.7013], ["As", "4c", 0.0443, 0.25, 0.3719], ["As", "4c", 0.1136, 0.25, 0.8888], ["As", "4c", 0.2676, 0.25, 0.6276]], "relaxed_in": "r²SCAN", "starting_structure": "a guess, made by putting other elements into another crystal's structure, and relaxing or resizing it with learned potentials"}, "values": {"refractive_index_at_long_wavelengths": 3.52, "electronic_permittivity": 12.4, "refractive_index_at_589_nm": 4.52, "refractive_index_at_589_nm_by_polarisation": {"along a": 4.61, "along b": 4.12, "along c": 4.82}, "birefringence_at_long_wavelengths": 0.164, "birefringence_at_589_nm": 0.701, "abbe_number": null, "onset_of_direct_absorption_at_1_per_μm_eV": 1.55, "onset_above_band_gap_eV": 0.67, "onset_of_direct_absorption_at_10_per_μm_eV": 2.08, "direct_absorption_at_589_nm_per_μm": 12, "efficiency_of_an_ideal_solar_cell_0.5_μm_thick_by_direct_absorption_percent": 18.4}, "ground_state": {"method": "r²SCAN", "program": "dft", "energy_above_hull_meV_per_atom": 115, "magnetic_order": "none"}, "notes_on_the_results": {"notes": ["Every transition is moved up by 0.16 eV, which makes the least direct gap 0.88 eV, as in HSE06. That is also its band gap.", "The transition across r²SCAN's least direct gap, at Γ, is weak: its Kane energy 2|p|²/m is 0.08 eV, as a mean over polarisations (0.00 along a, 0.25 along b and 0.00 along c). The first transition at that point whose mean Kane energy is 1 eV or more lies 0.70 eV higher.", "Direct absorption that is under 1 per μm, but can still matter in a thick piece, begins at the least direct gap of 0.88 eV.", "Some polarisation reaches 1 per μm at 1.30 eV, and at 1.80 eV all of them do, a spread of 0.50 eV. By axis, it is first reached at 1.80 eV along a, 1.30 eV along b and 1.59 eV along c.", "Up to 8 eV, the mean ε₂, smoothed by 0.1 eV, has a peak of 20 at 3.7 eV.", "Light of 589 nm lies above the direct gap, so the index there is the real part of a complex one, which we haven't tested and which can change fast with the wavelength. The mean index rises by 0.1144 from 656 to 486 nm, for an Abbe number of 30.8, which doesn't count, since the crystal absorbs at or near those wavelengths.", "Sunlight (AM1.5G) offers 52.1 mA/cm² above the band gap of 0.88 eV, of which a film 500 nm thick on a mirror, with no reflection at its front, absorbs 34.2. With only the radiative loss of a perfect absorber with that gap, a film's efficiency would be 18.4%.", "The onsets share the error of HSE06's gap. In our tests on 27 semiconductors to which it gave under 1 eV, HSE06 missed the measured gap by 0.2 eV on average.", "The remaining notes are on the crystal's structure and ground state.", "At its size, the gap in r²SCAN is typically 20 to 40% too narrow, by our tests, and can be under half the real one."]}, "run_times": {"this_property": ["HSE06 single point with band energies (28 atoms, 32 k-points, bands at 1 k-point): 64 s on 32 vCPUs (Intel Xeon).", "r²SCAN single point with independent-particle optics (28 atoms, 56 k-points, 28-point k-mesh for the optics, 284 bands, k·p interpolation between the k-points): 71 s on 16 vCPUs (Intel Xeon).", "r²SCAN single point with independent-particle optics (28 atoms, 56 k-points, 1 k-point for the optics, 39 empty bands): 33 s on 16 vCPUs (Intel Xeon).", "Together these used 62 vCPU-minutes."]}}